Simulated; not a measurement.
{"formula": "CdZn4S5", "space_group": "P3m1", "property": "point defect", "of": {"defect": "interstitial Zn"}, "method": {"name": "HSE06 supercell at one k-point, with the atoms held where r²SCAN left them after a search in PBEsol, and corrected for its size", "program": "VASP 6.6.1, with our DFT code for the band gap and the permittivities, and pydefect 0.10.1 for the correction"}, "notes": ["Charges from +2 to 0 were calculated, in a supercell of 180 atoms whose images lie 11.6 Å apart. There, at one mean-value k-point, away from Γ, VASP relaxed eight defect structures with PBEsol, and then, with r²SCAN, the best at each charge that the defect held. A relaxation stops, often at its first step in the second functional, once it is predicted to gain under 4 meV more in the first or 8 meV in the second, and that gain is counted. One that runs out of steps may have up to 50 meV left. The size correction (after Kumagai and Oba) uses a static permittivity of 8.5 to 8.8 by axis.", "Each charge's spin was chosen at a k-point that splits degenerate levels, and in PBEsol unless another came close there, so a higher one may be the true one. Only its likeliest places were calculated, so a lower one may have been missed. Only the nearest neighbours are listed, so longer bonds may be left out.", "The remaining notes are on the crystal's structure and ground state.", "The gap in r²SCAN is typically 20 to 30% too narrow, by our tests."], "caution": "Some of these results are doubtful; see the notes after them.", "values": {"host_band_gap_eV": 2.56, "stable_charges": [2, 1, 0], "further_charges_may_be_stable": true, "transition_levels": [{"charges": "+2/+1", "above_valence_band_eV": 1.64, "below_conduction_band_eV": 0.93}, {"charges": "+1/0", "above_valence_band_eV": 1.92, "below_conduction_band_eV": 0.64}]}, "structure": {"cell": {"a": 3.864, "c": 31.972}, "sites": [["Cd", "1a", 0, 0, 0], ["Cd", "1a", 0, 0, 0.2094], ["Zn", "1a", 0, 0, 0.4092], ["Zn", "1a", 0, 0, 0.6029], ["Zn", "1a", 0, 0, 0.7966], ["Zn", "1b", "1/3", "2/3", 0.1027], ["Zn", "1b", "1/3", "2/3", 0.3123], ["Zn", "1b", "1/3", "2/3", 0.506], ["Zn", "1b", "1/3", "2/3", 0.6998], ["Zn", "1b", "1/3", "2/3", 0.8932], ["S", "1a", 0, 0, 0.0791], ["S", "1a", 0, 0, 0.2885], ["S", "1a", 0, 0, 0.4822], ["S", "1a", 0, 0, 0.676], ["S", "1a", 0, 0, 0.8697], ["S", "1b", "1/3", "2/3", 0.1754], ["S", "1b", "1/3", "2/3", 0.3854], ["S", "1b", "1/3", "2/3", 0.5791], ["S", "1b", "1/3", "2/3", 0.7728], ["S", "1b", "1/3", "2/3", 0.9659]], "relaxed_in": "r²SCAN", "starting_structure": "a calculated one from the Materials Project"}, "ground_state": {"method": "r²SCAN", "program": "our DFT code", "energy_above_hull_meV_per_atom": 23, "magnetic_order": "none"}, "notes_on_the_results": {"notes": ["VASP then ran HSE06 on three of the defect's structures and on the perfect cell, with the atoms held. Those are the states that were stable in r²SCAN or might become so, and the hybrid hasn't tested any other charge. The valence-band top is the perfect cell's highest level, moved by r²SCAN's step from its k-point to the true top, and the gap of 2.6 eV is HSE06's by our DFT code.", "As the Fermi level rises through the gap, the defect's charge goes from +2 to +1, then 0. (+2/+1) lies 1.64 eV above the valence-band top and 0.93 eV below the conduction-band bottom. (+1/0) lies 1.92 eV above the valence-band top and 0.64 eV below the conduction-band bottom. No negative state was found to be stable in the gap.", "Counting from the valence-band top, the study from r²SCAN's energies, in the same gap, has (+2/+1) at 1.57 eV; (+1/0) at 1.77 eV.", "At a charge of +2, it has 4 S at 2.25 to 2.36 Å and 1 Cd at 2.58 Å. At a charge of +1, with one unpaired electron and 44% of the atoms' spin on one Zn, it has 3 S at 2.43 Å and 3 Zn at 2.72 Å. At a charge of 0, it has 3 S at 2.60 Å, 3 Cd at 2.68 Å and 3 Zn at 2.98 Å.", "No run was made at a negative charge, since the search stops where PBEsol shows no level of the defect's own for more electrons, so such a state isn't ruled out.", "HSE06 often makes so wide a gap too narrow, by a few tenths of an eV or, in the widest, by over 2 eV, so levels may lie further from one edge or both than is given, and one just inside the true gap may be missed."], "on_the_method": {"known_error": "This sort of defect wasn't checked systematically, but donors' levels deeper than 0.1 eV were 0.3 eV from measured ones on average, and anion vacancies' 0.5 eV."}}, "run_times": {"this_property": ["Our DFT code, r²SCAN single point (20 atoms, 36 k-points): 11 s on 4 vCPUs (Intel Xeon 6975P-C).", "Our DFT code, HSE06 single point (20 atoms, 36 k-points): 73 s on 16 vCPUs (AMD EPYC).", "Our DFT code, r²SCAN single point with band energies (20 atoms, 64 k-points, bands at 4 k-points): 19 s on 4 vCPUs (AMD EPYC).", "Our DFT code, r²SCAN DFPT Γ-point phonons, permittivity and Born charges with their ground state (20 atoms, 49 k-points, further k-points of its own for the field's response): 2.2 min on 16 vCPUs (AMD EPYC).", "pydefect, finite-size charge corrections, 10 runs: 3 to 5 s each on 4 vCPUs, summing to 36 s.", "Its runs, timed or not, include those on the perfect crystal, and the semilocal search for the defect's structures."]}}